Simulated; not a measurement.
{"formula": "BaHfSi3O9", "space_group": "P-6c2", "property": "lattice thermal conductivity", "of": {"temperature_K": 600}, "method": {"name": "the phonons' Boltzmann equation with three-phonon, four-phonon and isotope scattering, and wave-like tunnelling between branches, on forces from r²SCAN", "program": "The DFT code, phono3py 4.13 and FourPhonon 1.3, with our own scripts for the force constants", "known_error": "In our test of r²SCAN near 300 K on 44 crystals that are bonded in three dimensions, it lay typically 13% above single crystals' measured values and 50% above polycrystals', and one in ten was off by a factor of 2."}, "notes": ["The crystal is taken as perfectly ordered, and any mixing of its elements on one kind of site, as in a solid solution, would usually lower the conductivity, and greatly if their masses differ widely.", "The conductivity is a mean over directions, for the perfect lattice as it is at 0 K, whether or not that survives to this temperature.", "The force constants were fitted to the forces in 50 randomly displaced supercells, with Born charges found by perturbation theory with r²SCAN.", "The strongest bonds set the cubic forces' share, which says little of a loosely held atom.", "The carriers' medians are weighted by the heat that each mode carries, and that of the free path needn't be the product of the other two. These medians follow whichever modes still carry the heat, so more scattering can raise them.", "Branches are counted from the lowest at each wavevector.", "The phonons' mesh has 245 wavevectors, and a listed mode's share of the heat is that of all its equivalent wavevectors together. The modes nearest Γ also stand for the longer waves that the mesh misses, so their shares, and those of the lowest frequencies, depend on the mesh. The four-phonon rates are sampled at random, so the lifetime and share of a mode that is scattered mostly that way can be far off.", "Tunnelling between branches is in the conductivity, and is left out of the shares of the heat and of the medians.", "The grains' walls are taken to scatter every phonon. The values by axis within one grain have the bulk crystal's tunnelling.", "An element's sites are numbered in the order in which the structure lists them.", "Wavevectors q are in the reciprocal axes of the conventional cell.", "The values leave out spin–orbit coupling.", "The remaining notes are on the crystal's structure and ground state.", "The gap in r²SCAN is typically 20 to 30% too narrow, by our tests."], "values": {"conductivity_W_per_m_K": 1.6, "conductivity_by_axis_W_per_m_K": {"a": 1.4, "b": 1.4, "c": 2.0}, "isotopically_pure_conductivity_W_per_m_K": 1.6, "conductivity_in_100_nm_grains_W_per_m_K": 1.4, "conductivity_by_axis_within_one_100_nm_grain_W_per_m_K": {"a": 1.2, "b": 1.2, "c": 1.7}, "frequency_below_which_heat_is_carried_in_100_nm_grains_cm-1": {"50%": 62, "90%": 415}, "percent_of_heat_by_the_lowest_three_branches_in_100_nm_grains": 50, "lattice_thermal_diffusivity_mm2_per_s": 0.62, "isochoric_heat_capacity_MJ_per_m3_K": 2.54, "heat_carriers": {"median_free_path_nm": 15, "median_speed_km_per_s": 2.7, "median_lifetime_ps": 4.4, "percent_of_heat_capacity_that_carries_half_the_heat": 0.4}, "frequency_below_which_heat_is_carried_cm-1": {"50%": 49, "90%": 350}, "percent_of_heat_by_frequency_cm-1": {"0 to 50": 57, "50 to 100": 16, "100 to 150": 5, "150 to 200": 4, "200 to 250": 2, "250 to 300": 4, "300 to 350": 2, "350 to 400": 2, "400 to 450": 2, "450 to 500": 3, "over 500": 4}, "percent_of_heat_by_branch": {"1": 18, "2": 28, "3": 13, "4": 1, "5": 3, "6": 4, "7 to 84": 33}, "modes_that_carry_the_most_heat": [{"branch": 2, "at": "q = (1/7, 0, 1/5)", "equivalent_wavevectors": 12, "frequency_cm-1": 34, "speed_km_per_s": 2.9, "lifetime_ps": 19, "percent_of_heat": 11.9}, {"branch": 3, "at": "q = (1/7, 0, 0)", "equivalent_wavevectors": 6, "frequency_cm-1": 49, "speed_km_per_s": 5.7, "lifetime_ps": 4.8, "percent_of_heat": 6.8}, {"branch": 2, "at": "q = (1/7, 0, 0)", "equivalent_wavevectors": 6, "frequency_cm-1": 27, "speed_km_per_s": 3.0, "lifetime_ps": 17, "percent_of_heat": 6.8}, {"branch": 1, "at": "q = (1/7, 0, 1/5)", "equivalent_wavevectors": 12, "frequency_cm-1": 34, "speed_km_per_s": 2.7, "lifetime_ps": 9.7, "percent_of_heat": 5.2}, {"branch": 1, "at": "q = (1/7, 0, 0)", "equivalent_wavevectors": 6, "frequency_cm-1": 27, "speed_km_per_s": 2.9, "lifetime_ps": 13, "percent_of_heat": 5.0}, {"branch": 3, "at": "q = (0, 0, 1/5)", "equivalent_wavevectors": 2, "frequency_cm-1": 43, "speed_km_per_s": 6.0, "lifetime_ps": 10, "percent_of_heat": 4.5}, {"branch": 2, "at": "q = (0, 0, 1/5)", "equivalent_wavevectors": 2, "frequency_cm-1": 23, "speed_km_per_s": 3.5, "lifetime_ps": 20, "percent_of_heat": 3.1}, {"branch": 1, "at": "q = (0, 0, 1/5)", "equivalent_wavevectors": 2, "frequency_cm-1": 23, "speed_km_per_s": 3.5, "lifetime_ps": 20, "percent_of_heat": 3.1}], "heat_capacity_weighted_anharmonic_linewidth_percent_of_frequency": 4.0, "cubic_forces_at_classical_thermal_displacements_percent_of_harmonic": 19, "four_phonon_percent_of_heat_carrying_phonons_scattering": 17, "tunnelling_percent_of_conductivity": 30}, "structure": {"cell": {"a": 6.772, "c": 10.021}, "sites": [["Ba", "2a", 0, 0, 0], ["Hf", "2c", "1/3", "2/3", 0], ["Si", "6k", 0.4443, 0.0529, 0.25], ["O", "6k", 0.4202, 0.2827, 0.25], ["O", "12l", 0.0869, 0.4081, 0.1165]], "relaxed_in": "r²SCAN", "starting_structure": "a calculated one from the Materials Project"}, "ground_state": {"method": "r²SCAN", "program": "dft", "energy_above_hull_meV_per_atom": 0, "magnetic_order": "none"}, "notes_on_the_results": {"notes": ["The conductivity would be 17% higher without four-phonon scattering, and unchanged in the relaxation-time approximation.", "Our own correction for the longest sound waves, which phono3py's mesh samples poorly, gives 13% of the conductivity.", "Tunnelling isn't calculated again for the mean values without four-phonon scattering, with one isotope of each element and in grains, but is held at 0.47 W/(m K).", "By the fitted force constants, the lowest optical mode at Γ is 61 cm⁻¹, moving the atoms mostly along c, with 73% of its kinetic energy on Ba and 16% on Hf; and the lowest mode of the waves that double the cell, at M, is 32 cm⁻¹, moving the atoms mostly along c, with 80% of its kinetic energy on Ba and 14% on O (10% on O2). Under 40 cm⁻¹ the fit can be off by tens of cm⁻¹, and can hide a weak instability.", "A separate calculation of its harmonic spectrum, by frozen waves, found no imaginary mode at its own wavevectors."]}, "run_times": {"this_property": ["Drawing of randomly displaced supercells: 3 s on 4 vCPUs (AMD EPYC).", "r²SCAN single point, 44 runs: from 9 s (112 atoms, 2 k-points) to 35 s (140 atoms, 6 k-points) on 16 vCPUs, summing to 12 min.", "r²SCAN single point, 10 runs: from 11 s (84 atoms, 1 k-point) to 24 s (112 atoms, 1 k-point) on 4 vCPUs (AMD EPYC), summing to 2.9 min.", "r²SCAN DFPT permittivity and Born charges with their ground state (28 atoms, 48 k-points, further k-points of its own for the field's response): 22 s on 16 vCPUs (AMD EPYC).", "phono3py and FourPhonon, phonon Boltzmann transport with three-phonon scattering and randomly sampled four-phonon processes, after a fit of force constants to given forces (28 atoms, 245 three-phonon q-points): 4.5 min on 16 vCPUs (AMD EPYC).", "Together these used 4.7 vCPU-hours."]}}